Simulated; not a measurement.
{"formula": "Na2O", "space_group": "Fm-3m", "property": "relaxed structure and ground state", "method": {"name": "vdW-DF3-opt2", "program": "VASP 6.6.1", "in_general": "The crystal is relaxed with density functional theory in VASP, a plane-wave PAW code, using vdW-DF3-opt2, a nonlocal van der Waals functional, with spin. DFT starts from a learned potential's guess (PET-MAD or PET-OMat) where that lies near the starting structure, and from the starting structure too where the guess goes far. A few collinear magnetic orders are tried wherever a moment survives, and the relaxation keeps the starting symmetry unless such an order lowers it. All this is at 0 K, for perfectly ordered crystals, without zero-point energy, spin–orbit coupling or a Hubbard U. VASP gives the energies, forces and stresses, and our own optimiser moves the atoms and the cell, with the stress corrected for the finite cutoff."}, "values": {"volume_Å3_per_atom": 14.08, "density_g_per_cm3": 2.44, "formation_energy_eV_per_atom": -1.348, "band_gap_eV": 2.0, "least_direct_gap_eV": 2.0, "magnetic_order": "none"}, "structure": {"cell": {"a": 5.528}, "sites": [["Na", "8c", 0.25, 0.25, 0.25], ["O", "4a", 0, 0, 0]], "relaxed_in": "vdW-DF3-opt2", "starting_structure": "a measured one from the Crystallography Open Database", "before_relaxation": {"space_group": "Fm-3m", "cell": {"a": 5.55}, "sites": [["Na", "8c", 0.25, 0.25, 0.25], ["O", "4a", 0, 0, 0]]}}, "measured": ["Measured at an unlisted temperature: a = 5.550 Å (Zintl et al., Zeitschrift für Elektrochemie und angewandte physikalische Chemie 40, 588, 1934; COD 1010876). Cells that old were often given in kX units, and so may be 0.2% too short. The relaxed volume is 1.2% smaller."], "notes_on_the_results": {"notes": ["Relaxed Na₂O: space group Fm-3m, 3 atoms in the primitive cell, 14.08 Å³ per atom, 2.44 g/cm³", "Neighbours: Na has 4 O at 2.39 Å [NaO₄ tetrahedron]. O has 8 Na at 2.39 Å [ONa₈ cube]. The shortest Na–Na distance is 2.76 Å.", "Formation energy: −1.348 eV per atom, from bcc Na (space group Im-3m) and O₂ molecules.", "Magnetism: no moments survive from a start with parallel spins.", "Band gap (vdW-DF3-opt2): 2.00 eV, direct, at Γ. The valence bands are as high at a point near k = (0.25, 0.25, 0), to within 0.01 eV. Here k is in the reciprocal axes of the conventional cell."]}, "run_times": {"this_calculation": ["VASP, vdW-DF3-opt2 single point, 2 runs (3 atoms): 9 s (5×5×5 k-mesh, spin-polarised, light settings) and 17 s (8×8×8 k-mesh) on 16 vCPUs.", "The learned potential PET-OMat, finite-difference Hessian to precondition DFT's relaxation (3 atoms): 10 s on 4 vCPUs (AMD EPYC).", "VASP, vdW-DF3-opt2 relaxation (3 atoms, 5×5×5 k-mesh, 3 steps): 20 s on 16 vCPUs (AMD EPYC).", "VASP, vdW-DF3-opt2 single point with band energies (3 atoms, 6×6×6 k-mesh, bands at 78 k-points): 22 s on 16 vCPUs (AMD EPYC).", "Together these used 19 vCPU-minutes."]}}